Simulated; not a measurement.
{"formula": "Ba3SrBi2O9", "space_group": "P-3m1", "property": "band gap", "method": {"name": "HSE06, without phonons or spin–orbit coupling, but for the values that name the coupling", "program": "dft", "known_error": "In our tests on 150 semiconductors to which it gave 1 to 4 eV, HSE06 missed the measured gap by 0.3 eV on average, and was up to about 1 eV too narrow in ionic ones."}, "notes": ["The change that spin–orbit coupling makes to the gap is from HSE06 made self-consistent with it."], "caution": "The crystal's structure or ground state is in some doubt; see the notes after the results.", "values": {"band_gap_eV": 1.49, "gap_type": "indirect", "valence_top_at": "A", "conduction_bottom_at": "Γ", "least_direct_gap_eV": 1.53, "least_direct_gap_at": "Γ", "band_gap_with_spin_orbit_eV": 1.47, "gap_type_with_spin_orbit": "direct, or nearly so", "least_direct_gap_with_spin_orbit_eV": 1.47}, "structure": {"cell": {"a": 6.138, "c": 7.64}, "sites": [["Ba", "1a", 0, 0, 0], ["Ba", "2d", "1/3", "2/3", 0.3271], ["Sr", "1b", 0, 0, 0.5], ["Bi", "2d", "1/3", "2/3", 0.8348], ["O", "3e", 0.5, 0, 0], ["O", "6i", 0.1734, 0.8266, 0.6898]], "relaxed_in": "r²SCAN", "starting_structure": "a calculated one from the Alexandria database"}, "ground_state": {"method": "r²SCAN", "program": "dft", "energy_above_hull_meV_per_atom": 13, "band_gap_eV": 0.67, "band_gap_with_spin_orbit_eV": 0.66, "magnetic_order": "none"}, "notes_on_the_results": {"notes": ["The coupling changes the ground state's gap, and its direct gaps on average, by so little that the bands are taken not to be inverted by it.", "The remaining notes are on the crystal's structure and ground state.", "The crystal lies 13 meV per atom above another structure of this formula, one from our own calculations in space group C2."]}, "run_times": {"this_property": ["HSE06 single point with band energies, 3 runs (15 atoms): from 20 s (36 k-points, bands at 3 k-points) to 37 s (72 k-points, bands at 1 k-point) on 16 vCPUs (AMD EPYC), summing to 88 s.", "HSE06+SOC single point (15 atoms, 4×4×4 k-mesh): 2.8 min on 16 vCPUs (AMD EPYC).", "Together these used 69 vCPU-minutes."]}}